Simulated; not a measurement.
{"formula": "Ca2TaWN5", "space_group": "Cmc2_1", "property": "electric field gradients and quadrupole couplings", "method": {"name": "r²SCAN", "program": "dft", "known_error": "In our tests on 74 crystals, 83 quadrupole couplings of various elements lay typically 10% from the measured ones, and within 25% four times in five, though small ones can be far off."}, "notes": ["The gradients are for atoms at rest. Vzz is the tensor's principal value of largest size. A coupling is the size of eQVzz/h, for the isotope's tabulated quadrupole moment Q (Stone, IAEA, INDC(NDS)-0833, 2021). A site's number counts its element's sites in the structure's order.", "Spin–orbit coupling is left out, which can move the gradients at and beside Ta and W. In our tests it moved some heavy elements' by next to nothing, and Bi's in Bi₂Se₃ by over half.", "We haven't compared a gradient at W with measurement, so the known error doesn't cover it.", "The remaining notes are on the crystal's structure and ground state.", "The gap in r²SCAN is typically 20 to 30% too narrow, by our tests."], "caution": "Some of these results are doubtful; see the notes after them.", "structure": {"cell": {"a": 3.286, "b": 13.36, "c": 10.987}, "sites": [["Ca", "4a", 0, 0.0917, 0], ["Ca", "4a", 0, 0.1481, 0.3468], ["Ta", "4a", 0, 0.2284, 0.6222], ["W", "4a", 0, 0.4517, 0.2266], ["N", "4a", 0, 0.0478, 0.6367], ["N", "4a", 0, 0.2754, 0.0108], ["N", "4a", 0, 0.3138, 0.2584], ["N", "4a", 0, 0.3655, 0.6622], ["N", "4a", 0, 0.4941, 0.8765]], "relaxed_in": "r²SCAN", "starting_structure": "a calculated one from the Alexandria database"}, "values": {"sites": {"Ca1": {"Vzz_1e21_V_per_m2": -3.16, "asymmetry": 0.28, "isotope": "43Ca", "quadrupole_coupling_size_MHz": 3.12, "highest_NQR_line_MHz": 0.664}, "Ca2": {"Vzz_1e21_V_per_m2": -1.53, "asymmetry": 0.05, "isotope": "43Ca", "quadrupole_coupling_size_MHz": 1.51, "highest_NQR_line_MHz": 0.323}, "Ta": {"Vzz_1e21_V_per_m2": 22.9, "asymmetry": 0.04, "isotope": "181Ta", "quadrupole_coupling_size_MHz": 1755, "highest_NQR_line_MHz": 376}, "W": {"Vzz_1e21_V_per_m2": 20.6, "asymmetry": 0.07}, "N1": {"Vzz_1e21_V_per_m2": 1.01, "asymmetry": 0.79, "Vzz_axis": "at 67° to its shortest bond (to W)", "isotope": "14N", "quadrupole_coupling_size_MHz": 0.501, "highest_NQR_line_MHz": 0.474}, "N2": {"Vzz_1e21_V_per_m2": -0.85, "asymmetry": 0.01, "Vzz_axis": "at 76° to its shortest bond (to Ta)", "isotope": "14N", "quadrupole_coupling_size_MHz": 0.419, "highest_NQR_line_MHz": 0.315}, "N3": {"Vzz_1e21_V_per_m2": 3.23, "asymmetry": 0.62, "Vzz_axis": "along a", "isotope": "14N", "quadrupole_coupling_size_MHz": 1.59, "highest_NQR_line_MHz": 1.44}, "N4": {"Vzz_1e21_V_per_m2": -2.05, "asymmetry": 0.97, "isotope": "14N", "quadrupole_coupling_size_MHz": 1.01, "highest_NQR_line_MHz": 1.01}, "N5": {"Vzz_1e21_V_per_m2": -2.18, "asymmetry": 0.49, "Vzz_axis": "towards a neighbouring W", "isotope": "14N", "quadrupole_coupling_size_MHz": 1.08, "highest_NQR_line_MHz": 0.942}}}, "ground_state": {"method": "r²SCAN", "program": "dft", "energy_above_hull_meV_per_atom": 62, "magnetic_order": "none"}, "notes_on_the_results": {"notes": ["By Löwdin's projections, N3's p orbital along the axis of Vzz holds 1.34 electrons, and the two across it 1.43 each on average; N4's p orbital along the axis of Vzz holds 1.44 electrons, and the two across it 1.39 each on average; N5's p orbital along the axis of Vzz holds 1.38 electrons, and the two across it 1.38 each on average. These counts move charge from anions to cations, so they compare only between sites with like neighbours, and to about 0.03 electron. In our tests an imbalance of under 0.2 electron followed the gradient poorly.", "Where the asymmetry is near 1, Vzz's sign and axis say little."]}, "run_times": {"this_property": ["r²SCAN single point with electric field gradients (18 atoms, 180 k-points): 37 s on 4 vCPUs (AMD EPYC).", "r²SCAN single point (18 atoms, 180 k-points): 58 s on 4 vCPUs (AMD EPYC).", "Together these used 6.3 vCPU-minutes."]}}